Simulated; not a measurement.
{"formula": "Pd4Cu7Au", "space_group": "P-3m1", "property": "optical response and colour of a metal", "method": {"name": "r²SCAN", "program": "dft", "known_error": "In our tests on 21 metals, its reflectance near 633 nm missed the measured one by 4 percentage points in the median, but by 19 to 28 in copper, TiN and AuAl₂, and in an earlier test by 38 in VN."}, "notes": ["The spectrum is that of independent particles, without local fields or spin–orbit coupling. The free electrons' damping isn't calculated, but taken as 0.1 eV. The transitions between bands are smeared by 0.1 eV, and their lifetimes, which would smooth peaks and dips, are left out.", "A reflectance is a flat surface's at normal incidence, and the colour is that of its mirror reflection in daylight. They and ε are means over polarisations. The film is free-standing and has that mean ε, and the sunlight is AM1.5G. The sphere is far smaller than the wavelength, and a value for a range is a mean over photon energy.", "r²SCAN puts the filled d bands of Cu too high, so any transitions from them begin too low, in a true metal by some tenths of an eV.", "The lowest plasmon is taken as the first energy at which ε₁ rises through zero with an ε₂ under 2, or under 5 if that zero is sharp."], "values": {"unscreened_plasma_energy_of_free_electrons_eV": 6.64, "least_unscreened_plasma_energy_over_polarisations_eV": 6.58, "polarisation_of_plasmon_and_onset": "none, as they are those of the mean ε", "lowest_plasmon_eV": null, "interband_onset_eV": null, "reflectance_percent": {"450 nm": 54, "550 nm": 62, "633 nm": 66, "650 nm": 66}, "permittivity_at_633_nm": {"ε1": -10, "ε2": 15}, "interband_ε2": {"0.5 eV": 18, "0.75 eV": 17, "1 eV": 21, "1.25 eV": 21, "1.5 eV": 20, "2 eV": 14, "3 eV": 9.2, "5 eV": 5.5}, "plasmonic_quality_−ε1/ε2_at_633_nm": 0.68, "colour_CIELAB": {"L*": 83, "a*": 1, "b*": 7, "C*": 7}, "sunlight_absorbed_by_an_opaque_piece_percent": 31, "daylight_through_a_10_nm_film_percent": 31, "width_of_hyperbolic_range_eV": 0.0, "absorption_of_a_small_sphere_in_water_um2_per_um3": {"400 to 700 nm": 22, "700 to 1350 nm": 4.8}, "mean_interband_ε2_from_800_to_2500_nm": 19}, "structure": {"cell": {"a": 4.198, "c": 10.365}, "sites": [["Pd", "2d", "1/3", "2/3", 0.0769], ["Pd", "2d", "1/3", "2/3", 0.3347], ["Cu", "1a", 0, 0, 0], ["Cu", "2c", 0, 0, 0.2371], ["Cu", "2d", "1/3", "2/3", 0.5886], ["Cu", "2d", "1/3", "2/3", 0.8247], ["Au", "1b", 0, 0, 0.5]], "relaxed_in": "r²SCAN", "starting_structure": "a calculated one from the Alexandria database"}, "ground_state": {"method": "r²SCAN", "program": "dft", "energy_above_hull_meV_per_atom": 43, "magnetic_order": "none"}, "notes_on_the_results": {"notes": ["The free electrons' plasma energy is 6.64 eV (6.7 across c and 6.6 along c). The mean ε₁ first rises through zero at 6.86 eV, but with an ε₂ of 3.0 that is too damped to count as a plasmon. With such a loss a zero counts only if its width is under a fifth of its energy, and this one's width is 5.04 eV. The mean ε has no plasmon up to 24 eV.", "Up to 8 eV, the mean ε₂ of the transitions between bands has a local peak of 21 at 1.1 eV. It is already over 1 at 0.3 eV, the lowest energy that is looked at, so no onset is given.", "The absorption of a small sphere of it in water has no strong, clear peak between 0.5 and 5 eV, but rises to 78 μm² per μm³ by 5 eV. The sphere's plasmon needs ε₁ near −3.5 and a small ε₂.", "From 4.66 eV to 4.77 eV, ε₁ is negative for one polarisation and positive for another, and that is the widest of several such stretches. But to count as hyperbolic it has to be larger in size than ε₂ in both, and no such range is 0.05 eV wide. Within that stretch it comes nearest at 4.72 eV, where ε is −0.81 + 5.3i across c and 0.06 + 5.7i along c."]}, "run_times": {"this_property": ["r²SCAN single point with independent-particle optics (12 atoms, 540 k-points, 185 bands, k·p interpolation between the k-points): 2.6 min on 4 vCPUs (AMD EPYC)."]}}